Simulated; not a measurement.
{"formula": "BaAg2SnS4", "space_group": "I222", "property": "relaxed structure and ground state", "method": {"name": "RPBE", "program": "dft", "in_general": "The crystal is relaxed with density functional theory in a plane-wave PAW code, using RPBE, a GGA functional, with spin. DFT starts from a learned potential's guess (PET-MAD or PET-OMat) where that lies near the starting structure, and from the starting structure too where the guess goes far. A few collinear magnetic orders are tried wherever a moment survives, and the relaxation keeps the starting symmetry unless such an order lowers it. All this is at 0 K, for perfectly ordered crystals, without zero-point energy, spin–orbit coupling, a Hubbard U or long-range dispersion forces."}, "structure": {"cell": {"a": 6.915, "b": 7.699, "c": 8.423}, "sites": [["Ag", "4i", 0, 0, 0.3177], ["Ba", "2b", 0.5, 0, 0], ["Sn", "2d", 0, 0.5, 0], ["S", "8k", 0.2049, 0.3216, 0.1721]], "relaxed_in": "RPBE", "starting_structure": "a measured one from the Crystallography Open Database", "before_relaxation": {"space_group": "I222", "cell": {"a": 6.854, "b": 7.127, "c": 8.117}, "sites": [["Ag", "4i", 0, 0, 0.2959], ["Ba", "2b", 0.5, 0, 0], ["Sn", "2d", 0, 0.5, 0], ["S", "8k", 0.2016, 0.3057, 0.1681]]}}, "values": {"volume_Å3_per_atom": 28.03, "density_g_per_cm3": 4.44, "formation_energy_eV_per_atom": -0.75, "band_gap_eV": 0.76, "least_direct_gap_eV": 1.29, "magnetic_order": "none"}, "measured": ["Measured at an unlisted temperature: a = 6.854 Å, b = 7.127 Å and c = 8.117 Å (Teske and Vetter, Zeitschrift für anorganische und allgemeine Chemie 427, 200, 1976; COD 1509717). The relaxed volume is 13.1% larger. In the measured cell, the relaxed fractional coordinates put every atom within 0.18 Å of its measured place."], "notes_on_the_results": {"notes": ["Relaxed BaAg₂SnS₄: space group I222, 8 atoms in the primitive cell, 28.03 Å³ per atom, 4.44 g/cm³", "Neighbours: Ag has 4 S (2 at 2.46 and 2 at 3.11 Å, the nearest two 176° apart) and 1 Ag at 3.07 Å [AgS₄, with angles of 87, 95, 133 and 176°]. Ba has 8 S (4 at 3.39 and 4 at 3.52 Å) [BaS₈ triangular dodecahedron]. Sn has 4 S at 2.45 Å [SnS₄ tetrahedron]. S has 1 Sn at 2.45 Å, 2 Ag at 2.46 and 3.11 Å and 2 Ba at 3.39 and 3.52 Å. The shortest Ag–Sn distance is 3.78 Å.", "DFT ends in this structure both from the starting structure and from a learned potential's guess.", "Formation energy: −0.750 eV per atom, from fcc Ag (space group Fm-3m), bcc Ba (space group Im-3m), grey Sn (space group Fd-3m) and orthorhombic S₈ (space group Fddd).", "Magnetism: no moments survive from a start with parallel spins.", "Band gap (RPBE): 0.76 eV, indirect, from the zone-boundary point k = (0, 0, 1) to Γ. The least direct gap is 1.29 eV, at the zone-boundary point k = (0, 0, 1). Here k is in the reciprocal axes of the conventional cell."]}, "run_times": {"this_calculation": ["RPBE single point, 5 runs (8 atoms): from 8 s (192 k-points) to 15 s (4×4×4 k-mesh, spin-polarised) on 4 vCPUs, summing to 62 s.", "RPBE relaxation, 4 runs (8 atoms): from 10 s (45 k-points, 2 steps) to 21 s (96 k-points, 7 steps) on 4 vCPUs (Intel Xeon), summing to 63 s.", "RPBE single point with band energies, 2 runs (8 atoms, 108 k-points): 7 s (bands at 8 k-points) and 17 s (bands at 95 k-points) on 4 vCPUs (AMD EPYC).", "Together these used 9.9 vCPU-minutes."]}}